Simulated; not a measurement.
{"material": "amorphous Nd₂O₃ on monolayer MoTe₂", "family": "amorphous insulators on monolayer channels", "design": {"channel": "MoTe2", "host": "Nd", "guest": null, "share": 0.5, "nitrogen": 0}, "what": "one periodic stack of amorphous Nd₂O₃ and monolayer MoTe₂, with two interfaces", "formula": "Mo12Nd50H8O79Te24", "method": "A stack is periodic, with one perfect trigonal prismatic sheet of 12 formula units between the two faces of a film of the insulator. The film was melted and quenched alone by the learned potential PET-MAD, with every mass set to 25 u, and four hydrogens on each face, which extra anions balance (two H₂O in an oxide). Restraints kept it within 21 Å, the anions apart, and each hydrogen on an anion near its face. That potential, with D3's dispersion, laid the sheet on the film and set the stack's height. Then r²SCAN+rVV10 relaxed its atoms for up to about eight steps at Γ, and r²SCAN at one other k-point lined up the sheet and the film's middle by the potentials at their atoms. The insulator's edges are medians over 6 cells of the glass alone, which PET-MAD quenched and r²SCAN relaxed. They are from PBE0 with 1/ε∞ of exact exchange, in one snapshot of PET-MAD's zero-point and 300 K vibrations. The sheet is cut from the 2H crystal, as r²SCAN+rVV10 relaxes that. Its edges are the free sheet's in HSE06, each moved as spin–orbit coupling moves r²SCAN's. The code is our DFT code, but for the crystal, the spin–orbit shifts and the glass's ε∞, which are VASP's.", "check_against_measurements": {"summary": "This method failed its check, against 20 barriers for holes by photoemission on MoS₂ and WS₂ of one or more layers. A change of insulator was 1.31 eV off (root mean square), where 0.5 was allowed and predicting no change gives 1.28. The values were 1.0 eV off, and the worst, one each of TiO₂ and ZnO, 2.5 eV. Three changes of channel on silica were 0.95 eV off, against 0.57. Six conduction edges by internal photoemission were from 0.4 eV too low to 1.4 eV too high. These figures are from before hydrogen was tethered to the anions in the melt. The channel's gap, which the barrier for electrons subtracts, is unchecked, as are the density, the permittivity and the bonds.", "properties": {}}, "known_limit": "Where our DFT code holds a lanthanide's 4f shell in the core, it uses pslibrary's PAW files with an added f projector. That projector was set by agreement with VASP, so a repeat in VASP isn't wholly independent.", "caveats": ["The barriers rest on the dipoles of the film's faces, which the potential and the assumed amount of hydrogen set, and the standard errors leave that out. The potential feels no long-range field, and nothing keeps a film unpolarised. So a stack's barriers are for the film's middle, between faces whose own can differ by 2 eV. An insulator that is grown on a sheet may meet it quite differently, and its screening of the sheet's gap isn't included.", "A stack has a gap if r²SCAN gives it over 0.3 eV at its one k-point. The others are averaged in, and the mean is unsound if they are the majority.", "The learned potential treated Nd as La. DFT has Nd with its 4f shell in the core, so the edges leave out any 4f levels.", "By our own rule, a cell is partly crystallised if its cations' strongest Bragg peak is over half a perfect crystal's. Glassy ones have 0.15 to 0.4 of it, and some lie between.", "The hybrid's gaps of these glasses can miss those of real films by about 2 eV either way. Silica's is 9.9 eV against a measured 8.9 (Afanas'ev and Stesmans, 2000).", "The quick quench leaves defects in some films, such as molecules of water, or silicon with under four anions."], "this_stack": {"electron_barrier_ev": 2.86, "hole_barrier_ev": 0.719, "r2scan_gap_at_one_k_point_ev": 0.976}, "mean_of_all_stacks": {"electron_barrier_ev": 2.948, "hole_barrier_ev": 0.632, "percent_with_a_gap": 93.75}, "partly_crystallised": false, "strongest_bragg_peak_of_the_cations": 0.322, "closest_pair_across_without_hydrogen": {"atoms": "Te–O", "angstrom": 2.84}, "hydrogens_on_no_anion": 0, "quench_ps": 14.7, "structure_from_learned_potential": {"lattice_angstrom": [[12.271, 0.0, 0.0], [-6.135, 10.627, 0.0], [0.0, 0.0, 26.166]], "sites_fractional": [["Mo", 0.1698, 0.6553, 0.061], ["Te", 0.8327, 0.3219, 0.9919], ["Te", 0.829, 0.32, 0.1294], ["Mo", 0.3283, 0.9836, 0.0606], ["Te", 0.9996, 0.6571, 0.9936], ["Te", 0.0029, 0.6591, 0.1266], ["Mo", 0.1647, 0.1538, 0.0631], ["Te", 0.8233, 0.8158, 0.9954], ["Te", 0.8321, 0.8224, 0.1325], ["Mo", 0.3273, 0.4842, 0.0659], ["Te", 0.998, 0.1529, 0.9937], ["Te", 0.9983, 0.1551, 0.1312], ["Mo", 0.497, 0.8219, 0.0624], ["Te", 0.1667, 0.4859, 0.9935], ["Te", 0.1602, 0.4874, 0.1322], ["Mo", 0.497, 0.3208, 0.0628], ["Te", 0.1624, 0.9882, 0.9928], ["Te", 0.1656, 0.9871, 0.131], ["Mo", 0.6636, 0.6533, 0.0656], ["Te", 0.3299, 0.3213, 0.9957], ["Te", 0.3314, 0.3182, 0.1331], ["Mo", 0.8319, 0.9873, 0.0626], ["Te", 0.4943, 0.6496, 0.9989], ["Te", 0.496, 0.6559, 0.1333], ["Mo", 0.6658, 0.1548, 0.0598], ["Te", 0.3332, 0.8205, 0.9914], ["Te", 0.3319, 0.8213, 0.131], ["Mo", 0.8315, 0.4872, 0.0612], ["Te", 0.4965, 0.1548, 0.9925], ["Te", 0.4968, 0.1496, 0.1272], ["Mo", 0.9965, 0.8251, 0.0618], ["Te", 0.6642, 0.4882, 0.995], ["Te", 0.6651, 0.4853, 0.1313], ["Mo", 0.9975, 0.3212, 0.0619], ["Te", 0.6654, 0.9858, 0.9925], ["Te", 0.6653, 0.9895, 0.1289], ["Nd", 0.001, 0.4675, 0.3001], ["Nd", 0.9874, 0.1104, 0.5352], ["Nd", 0.1611, 0.5615, 0.6644], ["O", 0.4102, 0.3204, 0.6388], ["O", 0.9106, 0.2567, 0.2551], ["Nd", 0.5567, 0.0334, 0.631], ["O", 0.8704, 0.1686, 0.4717], ["O", 0.6654, 0.2063, 0.4098], ["O", 0.0571, 0.736, 0.4707], ["O", 0.8743, 0.1573, 0.3554], ["O", 0.138, 0.7313, 0.6841], ["Nd", 0.2482, 0.8395, 0.7605], ["Nd", 0.5594, 0.5209, 0.4882], ["O", 0.585, 0.8573, 0.6266], ["Nd", 0.7693, 0.4872, 0.5835], ["Nd", 0.7446, 0.9941, 0.4201], ["Nd", 0.9227, 0.1747, 0.7554], ["Nd", 0.2414, 0.4409, 0.5393], ["Nd", 0.4468, 0.2229, 0.5625], ["O", 0.2002, 0.9794, 0.8033], ["O", 0.4581, 0.3967, 0.7537], ["O", 0.6825, 0.5114, 0.6646], ["O", 0.184, 0.5333, 0.4676], ["O", 0.0699, 0.3442, 0.8212], ["Nd", 0.0472, 0.5725, 0.5212], ["Nd", 0.0034, 0.4842, 0.7947], ["O", 0.5593, 0.7332, 0.8877], ["O", 0.6137, 0.4826, 0.3463], ["O", 0.7518, 0.4574, 0.7597], ["O", 0.4461, 0.9346, 0.706], ["O", 0.4243, 0.8772, 0.8125], ["Nd", 0.1212, 0.7126, 0.389], ["O", 0.8509, 0.8805, 0.4157], ["Nd", 0.8759, 0.7694, 0.4996], ["O", 0.0673, 0.0269, 0.601], ["O", 0.4755, 0.6534, 0.3435], ["O", 0.1227, 0.6891, 0.2991], ["O", 0.2257, 0.9387, 0.4096], ["O", 0.1413, 0.4008, 0.3299], ["O", 0.5757, 0.9761, 0.482], ["O", 0.9649, 0.4801, 0.3911], ["Nd", 0.377, 0.696, 0.8522], ["Nd", 0.9051, 0.6201, 0.702], ["O", 0.9488, 0.0588, 0.6935], ["O", 0.8983, 0.5438, 0.2383], ["Nd", 0.1374, 0.886, 0.6281], ["O", 0.3836, 0.2268, 0.3671], ["O", 0.0932, 0.9973, 0.2968], ["O", 0.6991, 0.9481, 0.7686], ["Nd", 0.5, 0.5066, 0.8902], ["Nd", 0.5694, 0.3122, 0.6973], ["Nd", 0.718, 0.6995, 0.3647], ["Nd", 0.8818, 0.28, 0.631], ["O", 0.9382, 0.8895, 0.8844], ["O", 0.6363, 0.3683, 0.512], ["Nd", 0.5153, 0.549, 0.6263], ["Nd", 0.381, 0.4246, 0.3372], ["Nd", 0.2821, 0.4435, 0.7644], ["O", 0.9651, 0.6983, 0.5672], ["O", 0.3416, 0.998, 0.5838], ["O", 0.811, 0.898, 0.5464], ["Nd", 0.7323, 0.8558, 0.8373], ["O", 0.5128, 0.6655, 0.7857], ["O", 0.7795, 0.6842, 0.2799], ["Nd", 0.0541, 0.9677, 0.3886], ["O", 0.6293, 0.9603, 0.2594], ["O", 0.0333, 0.3741, 0.7159], ["O", 0.3816, 0.452, 0.4254], ["Nd", 0.6455, 0.5918, 0.7566], ["O", 0.8927, 0.4961, 0.862], ["Nd", 0.0302, 0.9551, 0.7547], ["Nd", 0.3363, 0.1974, 0.8041], ["Nd", 0.0391, 0.3209, 0.4154], ["O", 0.7487, 0.1091, 0.5796], ["Nd", 0.5079, 0.7743, 0.7137], ["O", 0.4739, 0.3147, 0.8692], ["Nd", 0.9922, 0.7758, 0.2714], ["O", 0.6862, 0.6181, 0.5595], ["O", 0.6897, 0.5659, 0.8501], ["O", 0.7187, 0.1576, 0.6962], ["Nd", 0.2851, 0.2297, 0.4456], ["Nd", 0.1757, 0.192, 0.6599], ["O", 0.6004, 0.7366, 0.4553], ["Nd", 0.5968, 0.8315, 0.5368], ["Nd", 0.9133, 0.693, 0.8543], ["O", 0.3762, 0.3459, 0.5255], ["O", 0.0269, 0.6896, 0.7835], ["O", 0.6487, 0.7133, 0.6852], ["O", 0.388, 0.1196, 0.4802], ["O", 0.9626, 0.7589, 0.3566], ["O", 0.4375, 0.014, 0.3171], ["Nd", 0.6849, 0.4668, 0.2665], ["Nd", 0.0641, 0.1938, 0.2955], ["O", 0.0796, 0.2823, 0.5998], ["O", 0.598, 0.9551, 0.3617], ["O", 0.3259, 0.4784, 0.8518], ["Nd", 0.4408, 0.8226, 0.3069], ["O", 0.9399, 0.0511, 0.8192], ["O", 0.8772, 0.3809, 0.5463], ["O", 0.7743, 0.3747, 0.3157], ["Nd", 0.7118, 0.2001, 0.5061], ["Nd", 0.7049, 0.1491, 0.3123], ["Nd", 0.6765, 0.3627, 0.8403], ["Nd", 0.4547, 0.028, 0.407], ["O", 0.1841, 0.5824, 0.5801], ["Nd", 0.396, 0.6549, 0.4272], ["Nd", 0.2173, 0.931, 0.5014], ["O", 0.6212, 0.2573, 0.6152], ["O", 0.0817, 0.0012, 0.4851], ["O", 0.274, 0.2767, 0.2757], ["O", 0.5213, 0.2023, 0.779], ["Nd", 0.5911, 0.0575, 0.773], ["O", 0.2291, 0.619, 0.7771], ["O", 0.1331, 0.2727, 0.4846], ["O", 0.4518, 0.6081, 0.5457], ["O", 0.8362, 0.7737, 0.7885], ["O", 0.7532, 0.6045, 0.4405], ["O", 0.1997, 0.0229, 0.6943], ["O", 0.3423, 0.7888, 0.3878], ["O", 0.9427, 0.8156, 0.6796], ["O", 0.5313, 0.251, 0.2496], ["O", 0.7909, 0.2362, 0.8164], ["Nd", 0.8218, 0.8881, 0.6412], ["O", 0.3578, 0.5643, 0.6808], ["O", 0.1221, 0.188, 0.3816], ["Nd", 0.3268, 0.1196, 0.2939], ["O", 0.9247, 0.4851, 0.648], ["O", 0.1751, 0.2191, 0.7526], ["Nd", 0.7452, 0.4191, 0.4001], ["H", 0.6465, 0.9564, 0.2237], ["H", 0.5271, 0.2175, 0.2158], ["H", 0.919, 0.5441, 0.2028], ["H", 0.8981, 0.2575, 0.2187], ["H", 0.8342, 0.2385, 0.8475], ["H", 0.1136, 0.341, 0.8512], ["H", 0.9792, 0.038, 0.849], ["H", 0.9837, 0.9315, 0.9149]]}, "structure_after_r2scan": {"lattice_angstrom": [[12.271, 0.0, 0.0], [-6.135, 10.627, 0.0], [0.0, 0.0, 26.166]], "sites_fractional": [["Mo", 0.1533, 0.6072, 0.0564], ["Te", 0.8024, 0.2737, 0.9853], ["Te", 0.8018, 0.2742, 0.1288], ["Mo", 0.2868, 0.9245, 0.0569], ["Te", 0.9698, 0.6093, 0.9937], ["Te", 0.9716, 0.6092, 0.1167], ["Mo", 0.1522, 0.1074, 0.0584], ["Te", 0.7952, 0.768, 0.9867], ["Te", 0.804, 0.7764, 0.1306], ["Mo", 0.2839, 0.4219, 0.0605], ["Te", 0.9694, 0.1068, 0.9952], ["Te", 0.9691, 0.108, 0.1201], ["Mo", 0.4695, 0.7897, 0.0572], ["Te", 0.1375, 0.4387, 0.9859], ["Te", 0.1327, 0.4411, 0.1303], ["Mo", 0.4679, 0.2881, 0.0594], ["Te", 0.1348, 0.9411, 0.9856], ["Te", 0.1356, 0.9391, 0.1292], ["Mo", 0.6502, 0.6063, 0.061], ["Te", 0.303, 0.2749, 0.9874], ["Te", 0.3018, 0.2714, 0.132], ["Mo", 0.7866, 0.9245, 0.0574], ["Te", 0.4663, 0.6023, 0.9987], ["Te", 0.4671, 0.6075, 0.1225], ["Mo", 0.6515, 0.1073, 0.0574], ["Te", 0.3042, 0.7741, 0.9847], ["Te", 0.3026, 0.7736, 0.1286], ["Mo", 0.7878, 0.4255, 0.057], ["Te", 0.4693, 0.1084, 0.9949], ["Te", 0.4683, 0.1047, 0.1205], ["Mo", 0.9678, 0.7909, 0.0569], ["Te", 0.634, 0.441, 0.988], ["Te", 0.6375, 0.4387, 0.1307], ["Mo", 0.969, 0.2904, 0.0574], ["Te", 0.6363, 0.9403, 0.9849], ["Te", 0.6361, 0.9405, 0.1287], ["Nd", 0.9924, 0.4775, 0.3099], ["Nd", 0.9938, 0.1253, 0.537], ["Nd", 0.1781, 0.5843, 0.6663], ["O", 0.4162, 0.3261, 0.6385], ["O", 0.912, 0.2676, 0.2643], ["Nd", 0.6143, 0.0652, 0.6369], ["O", 0.88, 0.1828, 0.4751], ["O", 0.6732, 0.2133, 0.4167], ["O", 0.0625, 0.7523, 0.4764], ["O", 0.8777, 0.1592, 0.3631], ["O", 0.1541, 0.7521, 0.6818], ["Nd", 0.2567, 0.8541, 0.7577], ["Nd", 0.5627, 0.5314, 0.4901], ["O", 0.615, 0.8786, 0.6266], ["Nd", 0.7758, 0.4931, 0.5833], ["Nd", 0.7548, 0.0062, 0.4271], ["Nd", 0.9249, 0.1833, 0.7535], ["Nd", 0.2511, 0.4556, 0.5393], ["Nd", 0.4551, 0.2302, 0.5609], ["O", 0.2025, 0.9857, 0.8016], ["O", 0.465, 0.408, 0.7501], ["O", 0.6906, 0.5203, 0.6616], ["O", 0.1906, 0.5493, 0.47], ["O", 0.0727, 0.3501, 0.819], ["Nd", 0.0586, 0.5893, 0.5248], ["Nd", 0.0171, 0.4951, 0.7886], ["O", 0.5704, 0.7386, 0.8883], ["O", 0.6146, 0.4935, 0.3522], ["O", 0.762, 0.4783, 0.7547], ["O", 0.4738, 0.9507, 0.7047], ["O", 0.4273, 0.894, 0.8121], ["Nd", 0.1246, 0.7296, 0.3951], ["O", 0.8555, 0.8915, 0.4231], ["Nd", 0.8773, 0.772, 0.5036], ["O", 0.0614, 0.033, 0.6024], ["O", 0.465, 0.6669, 0.3465], ["O", 0.1162, 0.6968, 0.307], ["O", 0.2273, 0.9572, 0.4083], ["O", 0.1294, 0.412, 0.3374], ["O", 0.5932, 0.9896, 0.4912], ["O", 0.9607, 0.4943, 0.3979], ["Nd", 0.3995, 0.7082, 0.841], ["Nd", 0.9177, 0.6375, 0.6983], ["O", 0.9615, 0.073, 0.694], ["O", 0.8974, 0.5562, 0.2433], ["Nd", 0.1396, 0.8981, 0.6281], ["O", 0.3916, 0.2541, 0.3744], ["O", 0.0981, 0.008, 0.3016], ["O", 0.707, 0.9584, 0.7673], ["Nd", 0.5058, 0.5117, 0.8806], ["Nd", 0.5713, 0.3226, 0.692], ["Nd", 0.7332, 0.7108, 0.373], ["Nd", 0.9243, 0.3092, 0.63], ["O", 0.911, 0.8593, 0.89], ["O", 0.6492, 0.3756, 0.5109], ["Nd", 0.5238, 0.5548, 0.6249], ["Nd", 0.3944, 0.442, 0.3442], ["Nd", 0.2832, 0.4457, 0.7582], ["O", 0.963, 0.6978, 0.5723], ["O", 0.3182, 0.0162, 0.579], ["O", 0.8199, 0.9071, 0.5463], ["Nd", 0.74, 0.8517, 0.8315], ["O", 0.5366, 0.6881, 0.7849], ["O", 0.7795, 0.6923, 0.2862], ["Nd", 0.0554, 0.9836, 0.3926], ["O", 0.6128, 0.9913, 0.2598], ["O", 0.0608, 0.3865, 0.7131], ["O", 0.3814, 0.4669, 0.4309], ["Nd", 0.6537, 0.5999, 0.7497], ["O", 0.8963, 0.4976, 0.8551], ["Nd", 0.0372, 0.9685, 0.7509], ["Nd", 0.3471, 0.2026, 0.7962], ["Nd", 0.0448, 0.3345, 0.4214], ["O", 0.7914, 0.1333, 0.5833], ["Nd", 0.5267, 0.787, 0.7085], ["O", 0.4795, 0.3182, 0.8626], ["Nd", 0.9924, 0.7849, 0.2819], ["O", 0.6944, 0.625, 0.5587], ["O", 0.694, 0.5744, 0.8434], ["O", 0.7597, 0.1776, 0.6973], ["Nd", 0.2879, 0.2448, 0.4504], ["Nd", 0.1829, 0.1979, 0.6581], ["O", 0.6032, 0.7398, 0.4572], ["Nd", 0.609, 0.8367, 0.5385], ["Nd", 0.9134, 0.6916, 0.8437], ["O", 0.3866, 0.3586, 0.5286], ["O", 0.0378, 0.6947, 0.7778], ["O", 0.6602, 0.7211, 0.6805], ["O", 0.397, 0.1355, 0.4796], ["O", 0.9596, 0.77, 0.3649], ["O", 0.4592, 0.0501, 0.3253], ["Nd", 0.6865, 0.475, 0.2743], ["Nd", 0.0702, 0.2161, 0.3049], ["O", 0.1011, 0.2966, 0.5999], ["O", 0.6031, 0.9643, 0.3701], ["O", 0.3314, 0.4877, 0.8446], ["Nd", 0.4487, 0.8445, 0.3172], ["O", 0.943, 0.0497, 0.8169], ["O", 0.8931, 0.4, 0.5485], ["O", 0.767, 0.3779, 0.3213], ["Nd", 0.7284, 0.2139, 0.51], ["Nd", 0.7099, 0.1586, 0.3237], ["Nd", 0.6823, 0.3736, 0.8286], ["Nd", 0.461, 0.041, 0.4133], ["O", 0.1903, 0.5862, 0.5825], ["Nd", 0.4002, 0.6682, 0.4293], ["Nd", 0.218, 0.9534, 0.5001], ["O", 0.6259, 0.2593, 0.6135], ["O", 0.0935, 0.0312, 0.4851], ["O", 0.2778, 0.2964, 0.2836], ["O", 0.5315, 0.2111, 0.7701], ["Nd", 0.5957, 0.0609, 0.7736], ["O", 0.2399, 0.6312, 0.7724], ["O", 0.1387, 0.2891, 0.4877], ["O", 0.4619, 0.6184, 0.5489], ["O", 0.8453, 0.7785, 0.7811], ["O", 0.7578, 0.6112, 0.4451], ["O", 0.2123, 0.0344, 0.6947], ["O", 0.3444, 0.8091, 0.3958], ["O", 0.9521, 0.831, 0.679], ["O", 0.5081, 0.2742, 0.248], ["O", 0.7885, 0.2416, 0.8122], ["Nd", 0.8365, 0.9062, 0.639], ["O", 0.372, 0.5796, 0.6804], ["O", 0.1271, 0.202, 0.3867], ["Nd", 0.3291, 0.1404, 0.3049], ["O", 0.9454, 0.5006, 0.6517], ["O", 0.1868, 0.2262, 0.7519], ["Nd", 0.7422, 0.425, 0.4068], ["H", 0.6665, 0.9706, 0.2402], ["H", 0.536, 0.2161, 0.2378], ["H", 0.9286, 0.5664, 0.2088], ["H", 0.8912, 0.2637, 0.2286], ["H", 0.8344, 0.2553, 0.8439], ["H", 0.1348, 0.3652, 0.8452], ["H", 0.0057, 0.1033, 0.8413], ["H", 0.9872, 0.9399, 0.8876]]}, "definitions": "The barrier for holes is the channel's valence edge less the insulator's, and that for electrons is the insulator's conduction edge less the channel's. By our own rule, the glass's valence edge passes over one filled level for every 20 anions, which in oxides usually puts it 0.2 to 0.7 eV under the highest, and with nitrogen can put it further. Its conduction edge passes over up to as many empty levels that are spread over fewer than ten atoms.", "run_times": ["r²SCAN and HSE06 on the channel in our DFT code, 2 runs (3 to 12 atoms): 17 to 235 s each on 16 vCPUs (AMD EPYC, Intel Xeon).", "melt, quench and vibrations of the glass with PET-MAD, 6 runs (95 atoms): 1,860 to 2,078 s each on 4 vCPUs (AMD EPYC).", "r²SCAN relaxation of the glass in our DFT code, 6 runs (95 atoms): 143 to 691 s each on 16 vCPUs (AMD EPYC, Intel Xeon).", "levels of the glass in our DFT code, once with HSE06 and twice with dielectric-dependent PBE0, 6 runs (95 atoms): 255 to 420 s each on 16 vCPUs (AMD EPYC, Intel Xeon).", "melt and quench of the film with PET-MAD, 16 runs (137 atoms): 1,646 to 2,741 s each on 4 vCPUs (AMD EPYC).", "relaxation of the sheet on the film with PET-MAD and D3, 16 runs (173 atoms): 263 to 683 s each on 4 vCPUs (AMD EPYC, Intel Xeon).", "r²SCAN+rVV10 relaxation of the stack in our DFT code, 16 runs (173 atoms): 135 to 342 s each on 16 vCPUs (AMD EPYC, Intel Xeon)."]}